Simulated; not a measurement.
{"formula": "Mg6ZnBi", "space_group": "Amm2", "property": "orbital make-up of the electronic states", "method": {"name": "r²SCAN, with Löwdin's projections of the states", "program": "our DFT code", "known_error": "In our tests on 61 crystals, our DFT code and VASP agreed within 0.05 eV on a centre and 1 point on a share nine times in ten, but another choice of orbitals often changes a share by 10 to 60% of itself, and typically moves a centre by 0.1 eV, or by 0.3 for an early metal's d and 0.7 for a metal's p."}, "notes": ["Our DFT code projects the states on free atoms' orbitals, made orthogonal by Löwdin's method, and our own script averages over energy, so counts and shares are approximate.", "A shell's centre is the mean energy of the middle 80% of its filled states, over all its element's atoms, and its marks are the means around their 10% and 90% points. Its count includes its share of the bonds, so a formally empty shell has one too.", "In our tests against measurement (in arXiv:1505.05245 and arXiv:2007.11150), r²SCAN put the d states of Zn and Cd 1.6 to 3.2 eV too high.", "Energies are from the Fermi level, and states are counted down to −17 eV. A shell may have gaps between its marks, so its centre is a mean and needn't be a level. Weight in a distant band can pull a mark far out, and the centre too.", "Densities of states are of both spins, and are converged to about 5%, except beside narrow peaks and in dips. Those at the Fermi level are averaged over about 0.1 eV, so beside a steep edge they take in its tail.", "These states are calculated without spin–orbit coupling, which would split Bi 6p."], "caution": "Some of these results are doubtful; see the notes after them.", "structure": {"cell": {"a": 5.169, "b": 6.206, "c": 11.138}, "sites": [["Mg", "2a", 0, 0, 0], ["Mg", "2b", 0.5, 0, 0.1668], ["Mg", "4d", 0, 0.2466, 0.2494], ["Mg", "4e", 0.5, 0.2439, 0.4226], ["Zn", "2a", 0, 0, 0.4655], ["Bi", "2b", 0.5, 0, 0.6707]], "relaxed_in": "r²SCAN", "starting_structure": "a calculated one from the Alexandria database"}, "values": {"filled_shells": {"Zn 3d": {"electrons_per_atom": 10.0, "centre_eV": -7.5, "lower_mark_eV": -7.5, "upper_mark_eV": -7.5}, "Bi 6s": {"electrons_per_atom": 1.9, "centre_eV": -11.49, "lower_mark_eV": -11.8, "upper_mark_eV": -6.6}, "Bi 6p": {"electrons_per_atom": 4.6, "centre_eV": -3.35, "lower_mark_eV": -5.6, "upper_mark_eV": -0.9}}, "states_at_the_fermi_level_per_eV_per_atom": 0.35, "mean_states_per_eV_per_atom_in_ranges_from_the_fermi_level": {"−1.5 to 0 eV": 0.36, "−0.3 to 0 eV": 0.35, "0 to 0.3 eV": 0.32, "0 to 1.5 eV": 0.41}, "shares_at_the_fermi_level_percent": {"Bi 6p": 12, "the rest": 88}, "states_at_the_fermi_level_per_eV_per_atom_of_its_element": {"Zn 3d": 0.004, "Bi 6s": 0.011, "Bi 6p": 0.33}}, "ground_state": {"method": "r²SCAN", "program": "our DFT code", "energy_above_hull_meV_per_atom": 119, "magnetic_order": "none"}, "notes_on_the_results": {"notes": ["Within 1.5 eV of the Fermi level the density of states, per eV and atom and averaged over about 0.1 eV, is highest (0.46) at the upper end of that range. Within 1.5 eV of the Fermi level it is lowest (0.27) at −0.35 eV.", "The rest of the states lies in shells that aren't named, such as most elements' outer s, or in no orbital, as between the atoms. At the Fermi level it is so large that the named shells are a poor description. Most metals' empty p shells aren't projected on, so their neighbours' counts and shares take in part of that weight.", "The remaining notes are on the crystal's structure and ground state.", "Learned potentials relaxed some other structures of this formula and put them higher, and DFT didn't calculate them, so one may still be lower."]}, "run_times": {"this_property": ["Our DFT code, r²SCAN single point with density of states (8 atoms, 7×7×7 k-mesh, 1,872-point k-mesh for the density of states): 24 s on 16 vCPUs (AMD EPYC)."]}}